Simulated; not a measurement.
{"formula": "Cs2CmCl8", "space_group": "C2/m", "property": "magnetic ground state among collinear orders", "method": {"name": "r²SCAN+rVV10", "program": "dft", "known_error": "On compounds of Ce, Yb and the actinides in our tests, it told rightly whether a magnet has a net moment or is an antiferromagnet in 29 of 41, and gave moments to 30 of 43 that have no magnetic order."}, "notes": ["The moments are spins alone, and a site's is that within a sphere whose radius is about 0.4 of its atom's shortest bond.", "A label such as Cl2 counts that element's sites, in the structure's order.", "The values with spin–orbit coupling rest on a further run, with no atom moved and the spins started along c. All the others leave it out.", "The polarisation is averaged over about 0.1 eV.", "Nearly all the compounds of Cm from which the hull is built are copies of like elements' compounds, so a missing competing phase is likelier than usual.", "A partly filled 5f shell has several states in r²SCAN, and a calculation can end in one that is up to 0.1 eV per atom above the lowest, with another gap and another ranking of the magnetic orders.", "The moments on curium are the spins alone, without the orbital moment, which opposes the spin and is usually as large or larger. The real moments on curium, and their order, may be quite different, or they may vanish."], "caution": "Some of these results are doubtful; see the notes after them.", "structure": {"cell": {"a": 10.301, "b": 8.959, "c": 8.613, "beta": 111.56}, "sites": [["Cs", "4i", 0.227, 0, 0.6385], ["Cm", "2a", 0, 0, 0], ["Cl", "4i", 0.2683, 0, 0.0423], ["Cl", "4i", 0.4301, 0, 0.3768], ["Cl", "8j", 0.048, 0.1888, 0.2507]], "relaxed_in": "r²SCAN+rVV10", "starting_structure": "a guess, made by putting other elements into a known structure and scaling its cell"}, "values": {"magnetic_order": "ferromagnetic", "kind_of_order_is_decided_in_this_method": false, "net_moment_μB_per_formula_unit": 6.0, "magnetisation_T": 0.19, "site_moments_μB": {"Cm": 6.36, "Cl2": -0.04, "Cl3": -0.11}, "spin_polarisation_at_fermi_level_percent": 100, "whole_band_gap_of_the_insulating_spin_eV": 3.28, "with_spin_orbit": {"sizes_of_spin_moments_μB": {"Cm": 6.12}, "net_spin_moment_μB_per_formula_unit": 5.86}, "without_it_on_the_same_k_points": {"sizes_of_spin_moments_μB": {"Cm": 6.36}, "net_spin_moment_μB_per_formula_unit": 6.0}, "list_of_orders": [{"order": "parallel spins", "energy_meV_per_magnetic_atom": 0}, {"order": "spins opposed in half of the Cm–Cm pairs at 6.83 Å and all at 8.61 Å", "energy_meV_per_magnetic_atom": 2.2}, {"order": "spins opposed in none of the Cm–Cm pairs at 6.83 Å and all at 8.61 Å", "energy_meV_per_magnetic_atom": 3.0}, {"order": "spins opposed in half of the Cm–Cm pairs at 6.83 Å and none at 8.61 Å", "energy_meV_per_magnetic_atom": 3.3}, {"order": "spins opposed in all of the Cm–Cm pairs at 6.83 Å and none at 8.61 Å", "energy_meV_per_magnetic_atom": 4.1}]}, "ground_state": {"method": "r²SCAN+rVV10", "program": "dft", "energy_above_hull_meV_per_atom": 122}, "notes_on_the_results": {"notes": ["By their coarse meshes of k-points, the list's energies can be several meV off.", "The crystal's relaxation moved far from the starting structure.", "Another structure of this formula, one built by analogy with a form of Cs₂CeCl₈, in space group C2/m too but with its atoms arranged differently, lies 20 meV per atom below the crystal.", "The magnetic order is undecided, since the lowest states are too close to rank with confidence. One of them has opposed spins and no net moment, and the values are for another.", "This is the lowest state found from ten collinear starts. The list's distances and energies, per Cm, are from rougher runs with fewer k-points, on the structure relaxed from parallel spins. With the full k-points, and relaxed only where that promised a gain, the best other state lies 2.2 meV per Cm higher. The list leaves out further states, from +4.3 up.", "The ground state's Fermi level lies about 0.2 eV below a gap of about 2.8 eV, with 1 hole between them for every 11 atoms. It is a half-metal, with its gap in the minority spin. r²SCAN puts the filled 5f levels of curium too high and the empty ones too low, which can close a gap, and then makes its magnetic order and spin polarisation unreliable. Such salts are usually insulators, so the real crystal may well have a gap.", "r²SCAN+rVV10 can choose the wrong magnetic order in a metal."]}}